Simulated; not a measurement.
{"formula": "Li3TaO4", "space_group": "C2/c", "property": "point defect", "of": {"defect": "Ho on Li's site", "site": ["Li", "8f", 0.0413, 0.1023, 0.1251]}, "method": {"name": "r²SCAN supercell at one k-point, searched from several starting structures in PBEsol, corrected for its size, and set against HSE06's band edges, with the 4f electrons of Ho held in the core, as many as Ho³⁺ has", "program": "VASP 6.6.1, with our DFT code for the band edges and the permittivity, and pydefect 0.10.1 for the correction", "known_error": "This sort of defect wasn't checked systematically, but donors' levels deeper than 0.1 eV were 0.4 eV from measured ones on average, and anion vacancies' 0.6 eV; any level at which the 4f shell of Ho gains or loses an electron is missing, and so is any charge that needs one; formation energies were 0.5 eV off for Schottky and Frenkel pairs, nearly all in halides, and a like calculation of neutral oxygen vacancies was 0.8 eV off."}, "notes": ["The band edges are HSE06's, by our DFT code, 6.2 eV apart. Aligned by the mean electrostatic potential, HSE06's valence-band top lies 0.76 eV below r²SCAN's, and its conduction-band bottom 0.32 eV above r²SCAN's, whose gap is 5.13 eV with the supercell's settings. These values leave out spin–orbit coupling, which narrows the ground state's gap by 0.05 eV. Unless it is said below, a deep level stays put while those edges move, so its depth changes by that edge's shift.", "Only the nearest neighbours are listed, so longer bonds may be left out.", "The remaining notes are on the crystal's structure and ground state.", "In a wide-gap oxide of Ti, V, Nb, Ta, Mo or W, the gap in r²SCAN is typically 0 to 15% below the measured edge of absorption, by our tests."], "caution": "Some of these results are doubtful; see the notes after them.", "structure": {"cell": {"a": 8.478, "b": 8.494, "c": 9.28, "beta": 117.06}, "sites": [["Li", "8f", 0.0413, 0.1023, 0.1251], ["Li", "8f", 0.1809, 0.3767, 0.3637], ["Li", "8f", 0.1869, 0.1186, 0.8862], ["Ta", "8f", 0.0796, 0.3583, 0.6248], ["O", "8f", 0.0578, 0.3904, 0.1126], ["O", "8f", 0.0606, 0.1372, 0.6179], ["O", "8f", 0.1657, 0.3762, 0.8625], ["O", "8f", 0.1956, 0.1249, 0.3678]], "relaxed_in": "r²SCAN", "starting_structure": "a measured one from the Crystallography Open Database"}, "values": {"stable_charges": null, "transition_levels": null, "formation_energy_with_fermi_level_at_valence_band_top_eV": null, "formation_energy_with_fermi_level_in_mid_gap_eV": null}, "ground_state": {"method": "r²SCAN", "program": "our DFT code", "energy_above_hull_meV_per_atom": 0, "magnetic_order": "none"}, "notes_on_the_results": {"notes": ["Charges from +2 to −4 were calculated, in a supercell of 128 atoms whose images lie 9.3 Å apart. There, at one mean-value k-point, away from Γ, VASP relaxed 28 defect structures with PBEsol, and then, with r²SCAN, the best at each charge that the defect held. A relaxation stops, often at its first step in the second functional, once it is predicted to gain under 4 meV more in the first or 8 meV in the second, and that gain is counted. One that runs out of steps may have up to 50 meV left. The size correction (after Kumagai and Oba) uses a static permittivity of 14 to 21 by axis. Of three sites it is on the one that is lowest at a charge of +2, by 0.44 and 0.66 eV in PBEsol. Its other charges were started only there, and on another site its levels may differ.", "The defect's levels aren't settled, since at a charge of −3 a run didn't finish or didn't settle.", "The study goes on without counting those runs of the defect, so none of the numbers below is settled. As the Fermi level rises through the gap, the defect's charge goes from +2 to +1, then −2, then −4. (+2/+1) lies 4.58 eV above the valence-band top and 1.64 eV below the conduction-band bottom: its electron traps itself on a single Ta (one with 6 O neighbours). That comes from the closed shell's own orbital, counted from the band edge, which avoids the self-interaction that spreads such a carrier. This level moves with that edge, so HSE06's shift is no part of its depth. (+1/−2) isn't settled: it comes out 5.33 eV above the valence-band top and 0.88 eV below the conduction-band bottom, but would move towards the trapped electron's level by as much as that one is too deep, divided by its change of charge. The crossing (+2/−2) doesn't depend on that, and lies 5.14 eV above the valence-band top. (−2/−4) lies 5.67 eV above the valence-band top and 0.54 eV below the conduction-band bottom. It takes more than one electron at once, but there the charge −3 lies 0.06 eV higher, so near that a negative U isn't shown.", "At a charge of +2, it has 6 O at 2.16 to 2.32 Å, where Li had 6 O at 2.04 to 2.46 Å. At a charge of −2, it has 6 O at 2.18 to 2.23 Å, where Li had 6 O at 2.04 to 2.46 Å. At a charge of −4, it has 6 O at 2.16 to 2.25 Å, where Li had 6 O at 2.04 to 2.46 Å. At a charge of +1 the defect has the trapped electron. 59% of its orbital is on one Ta, with 10% on another Ta and 6% on one O nearby. The first Ta's 6 bonds to O, of 1.88 to 2.15 Å, change by between −0.02 and +0.11 Å.", "Formation energy, not settled: −1.26 eV with the Fermi level in mid-gap (−7.47 eV at the valence-band top and −0.40 eV at the conduction-band bottom), under the conditions of growth that favour the defect most, with chemical potentials, counted from the elements at 0 K, of −2.56 eV for Ho and −0.74 eV for Li, in equilibrium with elemental Ta, solid Li₈Ta₂O₉ (structure by analogy) and solid Ho₂O₃ from the Materials Project. Where the energy is below zero, the defect would form until it had moved the Fermi level.", "At a charge of +1 the defect can capture a hole from the valence-band top, which frees 4.58 eV. Its luminescence isn't settled, since its levels aren't, so these numbers are only for information. The atoms then move, by 2.6 amu^½ Å in mass-weighted distance, and give 1.35 eV to phonons, so the emission peaks at 3.23 eV. Of that relaxation, 0.39 eV is the correction for the cell's size, mostly for the ions' polarisation beyond it. The motion and its forces are only those within the cell. By the forces that set off that motion, the phonons' mean energy is 68 meV, and so the Huang–Rhys factor is 20. That makes the band 0.72 eV wide at half its height in the cold, and 0.77 eV at 300 K. The two states' parabolas cross 1.9 eV up, which is the classical barrier to capture without light. Any error in HSE06's gap passes into these energies.", "At a charge of −3 at least one starting structure didn't settle, or rearranged the whole cell, and is left out. The 4f electrons of Ho are held in the core, so any band edge, level or trapping that they would bring is left out."]}, "run_times": {"this_property": ["Our DFT code, r²SCAN single point (32 atoms, 32 k-points): 11 s on 4 vCPUs (AMD EPYC).", "Our DFT code, HSE06 single point with band energies (32 atoms, 18 k-points, bands at 3 k-points): 64 s on 16 vCPUs (AMD EPYC).", "Our DFT code, r²SCAN single point with band energies (32 atoms, 72 k-points, bands at 4 k-points): 7 s on 16 vCPUs (AMD EPYC).", "Our DFT code, r²SCAN DFPT Γ-point phonons, permittivity and Born charges with their ground state (32 atoms, 32 k-points, further k-points of its own for the field's response): 52 s on 16 vCPUs (AMD EPYC).", "pydefect, finite-size charge corrections, 33 runs: 2 to 8 s each on 4 vCPUs, summing to 1.9 min.", "Its runs, timed or not, include those on the perfect crystal, and any on an element, but not those behind its hull of competing phases."]}}